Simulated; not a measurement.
{"formula": "ScSbSe3", "space_group": "P2_1/m", "property": "dielectric response", "method": {"name": "r²SCAN perturbation theory for the field, and r²SCAN+rVV10 finite displacements for the vibrations, at 0 K", "program": "dft"}, "notes": ["In our tests on crystals that have gaps under 1.5 eV and no Pb or Bi, the electronic permittivity was up to 40% off.", "The indices and the reflectance, at normal incidence, hold well below the gap and above the vibrations, and the polarisability is by Clausius and Mossotti's relation. A single permittivity is a mean over directions, and the single index and the reflectance follow from the mean electronic permittivity. The principal indices are listed lowest first, and the birefringence is their spread.", "Tensors have x along a and y in the plane of a and b, and a Born tensor is that of the atom at its site's listed position, with a row for each direction of the field. An element's sites are numbered in the structure's order.", "The listed frequencies are harmonic, at Γ and transverse, with each degenerate set given once. Stability away from Γ wasn't calculated.", "The values leave out spin–orbit coupling.", "The remaining notes are on the crystal's structure and ground state.", "Without spin–orbit coupling, a narrow gap in r²SCAN+rVV10 of a compound of Sb, Te, Hg or Tl can be too wide as well as too narrow."], "caution": "Some of these results are doubtful; see the notes after them.", "values": {"static_permittivity": 19.1, "electronic_permittivity": 9.57, "ionic_permittivity": 9.48, "refractive_index": 3.09, "principal_refractive_indices": [2.584, 3.311, 3.329], "birefringence": 0.744, "reflectance_below_the_gap": 0.262, "electronic_polarisability_Å3_per_formula_unit": 23.3, "static_permittivity_tensor": [[22.9, 0, 0.92], [0, 26.3, 0], [0.92, 0, 7.98]], "electronic_permittivity_tensor": [[11.0, 0, 0.42], [0, 11.0, 0], [0.42, 0, 6.72]], "born_charges_e": [{"site": "Sc", "mean": 3.38, "tensor": [[4.04, 0, 0.16], [0, 4.22, 0], [0.08, 0, 1.88]]}, {"site": "Sb", "mean": 3.79, "tensor": [[4.77, 0, -0.08], [0, 4.88, 0], [0.06, 0, 1.71]]}, {"site": "Se1", "mean": -2.21, "tensor": [[-3.32, 0, -0.21], [0, -2.31, 0], [0.02, 0, -1.01]]}, {"site": "Se2", "mean": -2.13, "tensor": [[-2.38, 0, 0.09], [0, -3.44, 0], [-0.1, 0, -0.57]]}, {"site": "Se3", "mean": -2.82, "tensor": [[-3.12, 0, 0.05], [0, -3.35, 0], [-0.06, 0, -2.0]]}], "infrared_active_frequencies_cm-1": [77, 84, 108, 117, 130, 150, 161, 176, 189, 193, 239, 268], "permittivity_that_each_adds": [1.0, 0.22, 1.11, 0.87, 0.02, 1.11, 0.02, 2.0, 2.13, 0.38, 0.33, 0.29], "other_optical_frequencies_cm-1": [52, 61, 63, 77, 94, 109, 130, 137, 146, 164, 175, 184, 187, 222, 263], "highest_polar_longitudinal_frequency_cm-1": 285}, "structure": {"cell": {"a": 7.007, "b": 3.888, "c": 9.657, "beta": 89.94}, "sites": [["Sc", "2e", 0.0688, 0.25, 0.326], ["Sb", "2e", 0.4195, 0.25, 0.7017], ["Se", "2e", 0.0876, 0.25, 0.8323], ["Se", "2e", 0.397, 0.25, 0.1587], ["Se", "2e", 0.7772, 0.25, 0.5095]], "relaxed_in": "r²SCAN+rVV10", "starting_structure": "a calculated one from the Alexandria database"}, "ground_state": {"method": "r²SCAN+rVV10", "program": "dft", "energy_above_hull_meV_per_atom": 27, "magnetic_order": "none"}, "notes_on_the_results": {"notes": ["Light that passes straight through the layers has indices of 3.311 and 3.318, which differ by 0.007. The least direct gap is only 1.05 eV in r²SCAN, whose gaps are usually too narrow, so the electronic permittivity and the figures that follow from it may be too large. In our tests r²SCAN's ε∞ was 7% above measurement in GaAs, but 29% in Cu₂O, whose band edge has d states.", "For a field straight across the layers the static permittivity is 7.98. Of the 9.48 that the ions add to the mean permittivity, 2.13 comes from the vibration at 189 cm⁻¹ (kinetic energy 77% Sc and 23% Se), 2.00 from that at 176 cm⁻¹ (61% Se and 29% Sb) and 1.11 from that at 150 cm⁻¹ (77% Se and 23% Sb). The lowest vibration that adds 0.1 or more is at 77 cm⁻¹ (47% Se, 41% Sb and 11% Sc), and adds 1.00. The polar vibrations' mean frequency, weighted by what each adds and taken over inverse squares, is 131 cm⁻¹.", "The lowest optical vibration's kinetic energy is 65% Sb and 34% Se, and the highest one's 74% Sc and 17% Se.", "The structure's symmetry forbids piezoelectricity."], "on_the_method": {"known_error": "In our tests against measurements, in r²SCAN, electronic permittivities over 5, in transition metals' compounds, were typically 16% too high (12 crystals), and static ones under 20 in those compounds were 13% off (10, mostly measured at room temperature)."}}, "run_times": {"this_property": ["r²SCAN+rVV10 finite-difference Γ-point phonons with their ground state (10 atoms, 96 k-points): 2.3 min on 16 vCPUs (AMD EPYC).", "r²SCAN DFPT permittivity and Born charges with their ground state (10 atoms, 96 k-points, further k-points of its own for the field's response): 43 s on 16 vCPUs (AMD EPYC).", "Together these used 48 vCPU-minutes."]}}